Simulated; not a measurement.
{"formula": "CaMnSe2", "space_group": "P-3m1", "property": "magnetic ground state among collinear orders", "method": {"name": "r²SCAN", "program": "dft", "known_error": "On insulators without a U in our tests, it told rightly whether a magnet has a net moment or is an antiferromagnet in 124 of 135, missed measured ordered moments by 0.4 μB on average, and gave an order to 9 of 22 that really have none. Its competing phases and elements may have used any of our builds. Put on one zero, their energies agreed within 0.13 meV per atom in nine of ten, but about one magnetic run in fifty ended in another state."}, "notes": ["The moments are spins alone, and a site's is that within a sphere whose radius is about 0.4 of its atom's shortest bond."], "caution": "Some of these results are doubtful; see the notes after them.", "values": {"magnetic_order": "antiferromagnetic", "kind_of_order_is_decided_in_this_method": true, "net_moment_μB_per_formula_unit": 0.0, "site_moments_μB": {"Mn": [4.47, -4.47]}, "list_of_orders": [{"order": "the ground state's order (spins opposed in 2/3 of the Mn–Mn pairs at 3.98 Å, all at 6.76 Å and 1/3 at 6.89 Å)", "energy_meV_per_magnetic_atom": -7.8}, {"order": "spins opposed in 2/3 of the Mn–Mn pairs at 3.98 Å, none at 6.76 Å and 1/3 at 6.89 Å", "energy_meV_per_magnetic_atom": -7.6}, {"order": "spins opposed in none of the Mn–Mn pairs at 3.98 Å, all at 6.76 Å and none at 6.89 Å", "energy_meV_per_magnetic_atom": -5.8}, {"order": "spins opposed in 2/3 of the Mn–Mn pairs at 3.98 Å, all at 6.76 Å and 2/3 at 6.89 Å", "energy_meV_per_magnetic_atom": -5.7}, {"order": "parallel spins", "energy_meV_per_magnetic_atom": 0}]}, "structure": {"cell": {"a": 3.976, "c": 6.758}, "sites": [["Ca", "1a", 0, 0, 0], ["Mn", "1b", 0, 0, 0.5], ["Se", "2d", "1/3", "2/3", 0.2729]], "relaxed_in": "r²SCAN", "starting_structure": "a calculated one from the Alexandria database"}, "ground_state": {"method": "r²SCAN", "program": "dft", "energy_above_hull_meV_per_atom": 86}, "notes_on_the_results": {"notes": ["By their coarse meshes of k-points, the list's energies can be several meV off.", "Another structure of this formula, one from the Materials Project in space group R-3m, lies 27 meV per atom below the crystal.", "Spins are opposed in 2/3 of the Mn–Mn pairs at 3.98 Å.", "This is the lowest state found from six collinear starts. The list's distances and energies, per Mn, are from rougher runs with fewer k-points, on the structure relaxed from parallel spins. With the full k-points, and relaxed only where that promised a gain, this state lies 7.7 meV per Mn below parallel spins. Relaxing this order promised next to no gain, so its structure is the one to which the parallel start relaxed. The list leaves out further states, from −5.6 up.", "By our own fit to the orders' energies, the couplings compete. So a non-collinear order, which this search leaves out, is likely to be lower.", "Without a U, the gap in r²SCAN of a compound with moments on an open d shell can be several times too narrow."]}}